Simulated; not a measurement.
{"formula": "CaMg3Al2", "space_group": "C2/m", "property": "Bader charges", "method": {"name": "r²SCAN, with Bader's analysis of the density", "program": "our DFT code", "known_error": "In our tests on over 100 crystals, our DFT code's and VASP's mean charges of an element differed by 0.01 e in the median, and by about 0.3 e at most, in perchlorates, where our DFT code's match a calculation with all the electrons."}, "notes": ["Sites are numbered by element in the order of the structure's list, and are given only where an element's atoms differ by 0.05 e or more.", "A Bader charge is not an oxidation state: in a salt it's usually smaller, and in an alloy it also counts how the atoms share the space.", "Our own script averages the atoms' charges, and gives any maximum of the density on a bond between two like atoms of a non-metal or metalloid to those atoms.", "Electrons between the atoms, as in an electride, count as an atom's unless the density has a maximum there."], "structure": {"cell": {"a": 16.824, "b": 4.674, "c": 7.421, "beta": 109.06}, "sites": [["Ca", "4i", 0.1157, 0, 0.1826], ["Mg", "4i", 0.0721, 0, 0.7027], ["Mg", "4i", 0.3038, 0, 0.0763], ["Mg", "4i", 0.3799, 0, 0.5013], ["Al", "4i", 0.2358, 0, 0.6489], ["Al", "4i", 0.4796, 0, 0.1562]], "relaxed_in": "r²SCAN", "starting_structure": "a calculated one from the Alexandria database"}, "values": {"mean_charges_e": {"Ca": 1.31, "Mg": 1.16, "Al": -2.4}, "charges_of_unlike_sites_e": {"Mg1": 1.18, "Mg2": 1.01, "Mg3": 1.29}, "mean_basin_volumes_Å3": {"Ca": 15.5, "Mg": 10.9, "Al": 44.8}}, "ground_state": {"method": "r²SCAN", "program": "our DFT code", "energy_above_hull_meV_per_atom": 100, "magnetic_order": "none"}, "run_times": {"this_property": ["Our DFT code, r²SCAN single point with Bader charges (12 atoms, 405 k-points): 16 s on 16 vCPUs (Intel Xeon)."]}}